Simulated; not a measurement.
{"formula": "Mg2Sn2As3P", "space_group": "C2", "property": "band gap", "method": {"name": "HSE06, without phonons or spin–orbit coupling, but for the values that name the coupling", "program": "dft", "known_error": "In our tests on 150 semiconductors to which it gave 1 to 4 eV, HSE06 missed the measured gap by 0.3 eV on average, and was up to about 1 eV too narrow in ionic ones."}, "notes": ["The change that spin–orbit coupling makes to the gap is from HSE06 made self-consistent with it.", "In our tests on 16 gaps under 4 eV, HSE06 with the coupling was 0.2 eV narrower than measured on average, and it can be 1 eV narrower in an ionic crystal."], "values": {"band_gap_eV": 1.49, "gap_type": "direct", "valence_top_at": "Γ", "conduction_bottom_at": "Γ", "least_direct_gap_eV": 1.49, "band_gap_with_spin_orbit_eV": 1.42, "least_direct_gap_with_spin_orbit_eV": 1.42}, "structure": {"cell": {"a": 13.185, "b": 6.045, "c": 6.005, "beta": 116.86}, "sites": [["Mg", "4c", 0.121, 0, 0.863], ["Sn", "4c", 0.1242, 0.5104, 0.3778], ["As", "2a", 0, 0.2578, 0], ["As", "4c", 0.2502, 0.2578, 0.7532], ["P", "2b", 0, 0.7495, 0.5]], "relaxed_in": "r²SCAN+rVV10", "starting_structure": "a calculated one from the Open Quantum Materials Database"}, "ground_state": {"method": "r²SCAN+rVV10", "program": "dft", "energy_above_hull_meV_per_atom": 2, "band_gap_eV": 1.18, "band_gap_with_spin_orbit_eV": 1.13, "magnetic_order": "none"}, "run_times": {"this_property": ["HSE06 single point with band energies (8 atoms, 75 k-points, bands at 3 k-points): 60 s on 16 vCPUs (AMD EPYC).", "HSE06 single point (8 atoms, 16 k-points): 17 s on 16 vCPUs (Intel Xeon).", "HSE06+SOC single point (8 atoms, 16 k-points): 2.0 min on 16 vCPUs (AMD EPYC).", "Together these used 52 vCPU-minutes."]}}